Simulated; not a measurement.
{"formula": "Y2RuPt", "space_group": "P4/mmm", "property": "Bader charges", "method": {"name": "r²SCAN, with Bader's analysis of the density", "program": "our DFT code", "known_error": "In our tests on over 100 crystals, our DFT code's and VASP's mean charges of an element differed by 0.01 e in the median, and by about 0.3 e at most, in perchlorates, where our DFT code's match a calculation with all the electrons."}, "notes": ["A Bader charge is not an oxidation state: in a salt it's usually smaller, and in an alloy it also counts how the atoms share the space.", "Our own script averages the atoms' charges, and gives any maximum of the density on a bond between two like atoms of a non-metal or metalloid to those atoms.", "Electrons between the atoms, as in an electride, count as an atom's unless the density has a maximum there.", "The values leave out spin–orbit coupling."], "caution": "The crystal's structure or ground state is in some doubt; see the notes after the results.", "values": {"mean_charges_e": {"Y": 1.63, "Ru": -1.58, "Pt": -1.68}, "mean_basin_volumes_Å3": {"Y": 14.3, "Ru": 25.4, "Pt": 27.1}}, "structure": {"cell": {"a": 3.464, "c": 6.753}, "sites": [["Y", "2g", 0, 0, 0.2443], ["Ru", "1c", 0.5, 0.5, 0], ["Pt", "1d", 0.5, 0.5, 0.5]], "relaxed_in": "r²SCAN", "starting_structure": "a calculated one from the Alexandria database"}, "ground_state": {"method": "r²SCAN", "program": "our DFT code", "energy_above_hull_meV_per_atom": 0, "magnetic_order": "none"}, "notes_on_the_results": {"notes": ["The remaining notes are on the crystal's structure and ground state.", "Learned potentials relaxed some other structures of this formula and put them higher, and DFT didn't calculate them, so one may still be lower."]}, "run_times": {"this_property": ["Our DFT code, r²SCAN single point with Bader charges (4 atoms, 2,560 k-points): 20 s on 4 vCPUs (AMD EPYC)."]}}